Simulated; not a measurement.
{"formula": "Be2GeSiAs4", "space_group": "I-4", "property": "point defect", "of": {"defect": "interstitial H"}, "method": {"name": "HSE06 supercell at one k-point, with the atoms held where r²SCAN left them after a search in PBEsol, and corrected for its size", "program": "VASP 6.6.1, with our DFT code for the band gap and the permittivities, our DFT code for the step to the valence-band top, and pydefect 0.10.1 for the correction", "known_error": "Hydrogen's levels were 0.09 eV from measured ones on average in eight semiconductors. Any check of this hybrid's levels against measurement, here or in the notes, used r²SCAN's step from the supercell's highest filled level to the valence-band top. None was repeated with the hybrid's own step, which is used here. That step is calculated in our DFT code, and is taken to be the same in VASP."}, "notes": ["Charges from +1 to −1 were calculated, in a supercell of 48 atoms whose images lie 10.0 Å apart. There, at one mean-value k-point, away from Γ, VASP relaxed ten defect structures with PBEsol, and then, with r²SCAN, the best at each charge that the defect held. A relaxation stops, often at its first step in the second functional, once it is predicted to gain under 4 meV more in the first or 8 meV in the second, and that gain is counted. One that runs out of steps may have up to 50 meV left. The size correction (after Kumagai and Oba) uses a static permittivity of 11.3 to 11.6 by axis.", "Only its likeliest places were calculated, so a lower one may have been missed. Only the nearest neighbours are listed, so longer bonds may be left out."], "values": {"host_band_gap_eV": 1.26, "stable_charges": [1, -1], "transition_levels": [{"charges": "+1/-1", "above_valence_band_eV": 0.77, "below_conduction_band_eV": 0.49}]}, "structure": {"cell": {"a": 5.367, "c": 10.745}, "sites": [["Be", "2a", 0, 0, 0], ["Be", "2c", 0, 0.5, 0.25], ["Ge", "2b", 0, 0, 0.5], ["Si", "2d", 0, 0.5, 0.75], ["As", "8g", 0.2274, 0.2441, 0.1273]], "relaxed_in": "r²SCAN", "starting_structure": "a calculated one from the Open Quantum Materials Database"}, "ground_state": {"method": "r²SCAN", "program": "our DFT code", "energy_above_hull_meV_per_atom": 0, "magnetic_order": "none"}, "notes_on_the_results": {"notes": ["VASP then ran HSE06 on three of the defect's structures and on the perfect cell, with the atoms held. Those are the states that were stable in r²SCAN or might become so, and the hybrid hasn't tested any other charge. The valence-band top is the perfect cell's highest level, moved by HSE06's own step from its k-point to the true top, and the gap of 1.3 eV is HSE06's by our DFT code. The step from the perfect cell's highest filled level to the valence-band top is 0.63 eV, by two HSE06 runs in our DFT code on r²SCAN's structures: the perfect supercell at its one k-point, and the crystal's own cell on a k-mesh. Having only one k-point shifts that level, usually downwards through the exact exchange, and counting the step from it cancels that error.", "As the Fermi level rises through the gap, the defect's charge goes from +1 to −1. (+1/−1) lies 0.77 eV above the valence-band top and 0.49 eV below the conduction-band bottom. It takes more than one electron at once (negative U), and there the charge 0 lies 0.46 eV higher by a hydrogen-like estimate.", "Counting from the valence-band top, the study from r²SCAN's energies, in the same gap, has (+1/−1) at 0.75 eV.", "At a charge of +1, it has 1 As at 1.55 Å and 1 Be at 1.56 Å. At a charge of −1, it has 1 Si at 1.53 Å.", "The remaining notes are on the crystal's structure and ground state.", "At its size, the gap in r²SCAN is typically 20 to 40% too narrow, by our tests, and can be under half the real one."]}, "run_times": {"this_property": ["Our DFT code, r²SCAN single point (8 atoms, 75 k-points): 5 s on 4 vCPUs (AMD EPYC).", "Our DFT code, HSE06 single point with band energies (8 atoms, 5×5×5 k-mesh, bands at 2 k-points): 59 s on 16 vCPUs (AMD EPYC).", "Our DFT code, r²SCAN single point with band energies (8 atoms, 128 k-points, bands at 4 k-points): 10 s on 4 vCPUs (AMD EPYC).", "Our DFT code, r²SCAN DFPT Γ-point phonons, permittivity and Born charges with their ground state (8 atoms, 128 k-points, 432-point k-mesh for the density and further k-points of its own for the field's response): 75 s on 16 vCPUs (AMD EPYC).", "pydefect, finite-size charge corrections, 12 runs: 2 s each on 4 vCPUs (AMD EPYC), summing to 24 s.", "Our DFT code, HSE06 single point of the perfect supercell for the step to the valence-band top (48 atoms, 1 k-point): 54 s on 16 vCPUs (Intel Xeon).", "Our DFT code, HSE06 single point with band edges for the step to the valence-band top (8 atoms, 125 k-points): 56 s on 16 vCPUs (Intel Xeon).", "Its runs, timed or not, include those on the perfect crystal, and the semilocal search for the defect's structures."]}}